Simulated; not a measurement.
{"material": "amorphous Si₇₆Zr₁₅Al₉ oxide", "family": "silicate glasses and oxynitrides", "design": {"base": "Si", "second": "Al", "second_percent": 9, "third": "Zr", "third_percent": 15, "fourth": null, "fourth_percent": 0, "nitrogen": 0}, "nominal_atomic_percent": {"Al": 3.05, "O": 66.16, "Si": 25.72, "Zr": 5.08}, "method": "One cell of this glass, which learned potentials quenched from the melt and DFT then relaxed. One cell's values scatter about the glass's. Springs kept the hot anions from pairing. So fast a quench leaves more disorder than a real glass has, and the composition may really crystallise or unmix. VASP then calculated the cells in r²SCAN+rVV10 at one k-point, without spin. A learned potential proposes how the ions follow a strain or a field, and directions in which it slides are pinned. That can leave one cell's modulus a fifth too high. The moduli are Voigt's averages, an upper bound. Neighbours are counted within 1.32 times the cation's usual distance to its three nearest anions, and their means are over the cations. The mean bond length averages each kind of bond's median. The formation energy is from the elements' crystals and molecules, with no correction. The electrons' responses are plain r²SCAN's. The spectrum is of independent electrons on a finer mesh, with the empty bands raised by HSE06's shift. Tauc's line is fitted where α is 30,000 to 200,000 per cm, and no gap is given where it ends well below the cells' lowest transitions. The index is at 633 nm, from ε∞ in a finite field, with that spectrum's dispersion.", "check_against_measurements": {"summary": "Against measurements on dense films and bulk glasses of oxides and oxynitrides, this method's mean error, and its root-mean-square error in a change, were: density 1% low and 5% (45 cases); Young's modulus 18% low and 21% (29 cases); index 1% high and 3% (34 cases); dielectric constant κ 3% low and 37% (76 cases); Tauc gap 13% low and 23% (31 cases, and 1 with no value). Over amorphous materials of all sorts, they were 1% high and 2% for 50 bond lengths, and 1% high and 13% for 53 coordination numbers. No formation energy or thermal conductivity was compared.", "properties": {"density": {"bar": "met", "least_change_taken_as_resolved": "12%"}, "Young's modulus": {"bar": "missed, with an error in a change of 21% (23% among films), against a bar of 11% and 64% for predicting no change", "least_change_taken_as_resolved": "26%"}, "refractive index": {"bar": "missed, with an error in a change of 4.1% among films, against a bar of 3.5% and 19% for predicting no change", "least_change_taken_as_resolved": "7%"}, "dielectric constant κ": {"bar": "missed, with an error in a change of 37% (45% among films), against a bar of 15% and 90% for predicting no change", "least_change_taken_as_resolved": "57%"}, "Tauc gap": {"bar": "missed, with an error in a change of 23%, against a bar of 9% and 39% for predicting no change", "least_change_taken_as_resolved": "26%"}, "mean bond length": {"bar": "missed, with an error in a change of 2.7% among films, against a bar of 2% and 22% for predicting no change", "least_change_taken_as_resolved": "4%"}, "mean coordination number": {"bar": "missed, with an error in a change of 13% (15% among films), against a bar of 10% and 69% for predicting no change", "least_change_taken_as_resolved": "17%"}}}, "atoms_in_the_cell": {"Al": 4, "O": 66, "Si": 25, "Zr": 5}, "density_g_per_cm3": 2.74, "youngs_modulus_gpa": 78.465, "mean_coordination": 4.176, "mean_bond_length_angstrom": 1.696, "formation_energy_ev_per_atom": -3.07, "static_dielectric_constant": 5.283, "refractive_index": 1.584, "tauc_gap_ev": 6.156, "bulk_modulus_gpa": 50.718, "shear_modulus_gpa": 31.584, "electronic_dielectric_constant": 2.471, "hse06_gap_between_levels_at_gamma_ev": 5.996, "failures": [], "structure_from_the_learned_potential": {"cubic_cell_side_angstrom": 11.232, "positions_angstrom": {"Al": [[5.327, 0.39, 5.137], [11.173, 7.446, 6.94], [2.708, 6.079, 8.274], [2.634, 7.328, 11.046]], "O": [[3.294, 4.321, 1.373], [9.692, 8.603, 2.928], [6.956, 7.832, 0.681], [5.735, 7.021, 9.647], [8.18, 4.828, 8.078], [7.651, 10.004, 2.173], [11.044, 8.838, 7.937], [10.469, 11.219, 8.947], [1.412, 1.444, 4.377], [5.597, 9.238, 8.266], [6.909, 3.52, 3.614], [3.469, 6.967, 1.298], [6.179, 0.978, 3.779], [6.558, 2.877, 6.151], [9.674, 6.601, 6.722], [9.778, 7.074, 0.836], [3.659, 2.395, 11.037], [3.75, 7.401, 7.806], [10.079, 10.253, 0.164], [5.608, 5.551, 0.636], [4.928, 7.391, 4.732], [9.75, 11.204, 3.579], [3.77, 0.941, 5.449], [3.247, 9.457, 3.792], [6.01, 5.28, 5.418], [8.213, 0.546, 10.317], [1.156, 8.185, 11.206], [8.672, 1.381, 5.633], [3.807, 8.664, 10.207], [3.703, 2.29, 8.516], [0.884, 6.156, 7.928], [2.263, 6.317, 4.284], [8.579, 9.876, 7.724], [5.429, 9.847, 5.123], [4.721, 5.41, 3.114], [6.428, 0.367, 6.576], [10.272, 4.881, 9.654], [3.12, 9.858, 1.151], [10.539, 4.186, 7.163], [1.223, 10.883, 2.503], [1.38, 3.744, 8.823], [5.634, 10.075, 0.403], [8.518, 4.551, 5.455], [7.863, 5.808, 10.512], [9.295, 4.476, 1.795], [2.605, 1.83, 2.094], [11.166, 2.073, 2.361], [7.491, 6.703, 3.657], [3.277, 3.396, 4.631], [5.936, 1.777, 9.8], [3.225, 4.689, 7.248], [1.232, 8.346, 2.726], [1.936, 2.424, 6.655], [7.064, 7.624, 6.145], [7.808, 1.853, 1.857], [5.188, 2.496, 1.892], [2.797, 6.039, 9.961], [3.915, 0.042, 10.089], [7.989, 1.89, 8.125], [10.503, 10.854, 6.281], [8.178, 3.249, 10.293], [10.4, 1.675, 10.996], [0.603, 7.911, 5.405], [10.997, 6.271, 3.454], [5.467, 8.768, 2.648], [8.29, 9.985, 4.924]], "Si": [[7.444, 1.629, 6.662], [6.513, 6.552, 10.982], [10.191, 10.161, 7.759], [4.264, 5.607, 1.581], [6.504, 6.801, 4.903], [2.258, 9.64, 2.524], [9.414, 0.022, 5.183], [4.106, 10.043, 11.107], [0.94, 7.219, 4.011], [2.602, 3.265, 7.837], [8.799, 9.86, 3.301], [8.629, 4.705, 9.638], [7.536, 1.851, 9.677], [4.328, 1.609, 9.841], [9.214, 5.09, 6.822], [1.245, 1.281, 2.787], [6.512, 2.167, 2.762], [9.847, 0.283, 10.418], [4.722, 8.868, 4.054], [6.465, 9.167, 1.457], [4.732, 8.05, 8.894], [3.687, 2.766, 1.357], [0.144, 4.718, 8.451], [7.033, 4.016, 5.116], [2.627, 2.027, 5.25]], "Zr": [[9.569, 2.599, 1.343], [9.247, 6.293, 2.555], [10.854, 8.651, 1.018], [3.785, 5.262, 4.817], [6.914, 9.471, 6.807]]}}, "structure_relaxed_by_dft": {"cubic_cell_side_angstrom": 11.207, "positions_angstrom": {"Al": [[5.319, 0.378, 5.139], [11.158, 7.425, 6.919], [2.707, 6.072, 8.253], [2.639, 7.314, 11.024]], "O": [[3.259, 4.319, 1.395], [9.674, 8.582, 2.932], [6.931, 7.801, 0.696], [5.726, 7.007, 9.619], [8.163, 4.811, 8.06], [7.635, 9.983, 2.167], [11.034, 8.813, 7.92], [10.476, 0.002, 8.922], [1.401, 1.411, 4.361], [5.59, 9.245, 8.259], [6.88, 3.501, 3.607], [3.477, 6.964, 1.299], [6.158, 0.963, 3.775], [6.536, 2.875, 6.151], [9.66, 6.583, 6.695], [9.755, 7.071, 0.817], [3.648, 2.426, 10.994], [3.744, 7.392, 7.782], [10.07, 10.247, 0.174], [5.588, 5.515, 0.621], [4.894, 7.369, 4.737], [9.732, 11.188, 3.564], [3.759, 0.92, 5.451], [3.229, 9.447, 3.792], [5.989, 5.263, 5.416], [8.212, 0.544, 10.31], [1.174, 8.185, 11.178], [8.658, 1.389, 5.622], [3.803, 8.645, 10.189], [3.719, 2.292, 8.474], [0.89, 6.134, 7.899], [2.262, 6.289, 4.242], [8.58, 9.866, 7.707], [5.424, 9.815, 5.125], [4.728, 5.398, 3.115], [6.418, 0.367, 6.571], [10.258, 4.865, 9.637], [3.116, 9.851, 1.153], [10.521, 4.161, 7.145], [1.188, 10.842, 2.481], [1.391, 3.731, 8.809], [5.624, 10.058, 0.402], [8.5, 4.533, 5.437], [7.854, 5.802, 10.493], [9.237, 4.477, 1.779], [2.568, 1.81, 2.063], [11.104, 2.068, 2.367], [7.453, 6.704, 3.651], [3.266, 3.364, 4.606], [5.93, 1.776, 9.789], [3.22, 4.684, 7.217], [1.229, 8.315, 2.716], [1.919, 2.419, 6.634], [7.039, 7.593, 6.155], [7.767, 1.837, 1.832], [5.147, 2.48, 1.895], [2.795, 6.024, 9.939], [3.897, 0.057, 10.066], [7.987, 1.887, 8.117], [10.504, 10.834, 6.258], [8.169, 3.243, 10.291], [10.408, 1.694, 10.955], [0.618, 7.886, 5.388], [10.958, 6.249, 3.432], [5.452, 8.745, 2.656], [8.274, 9.965, 4.922]], "Si": [[7.432, 1.63, 6.657], [6.496, 6.531, 10.957], [10.193, 10.146, 7.739], [4.257, 5.591, 1.585], [6.47, 6.786, 4.901], [2.247, 9.617, 2.516], [9.406, 0.033, 5.17], [4.095, 10.03, 11.078], [0.934, 7.189, 3.989], [2.604, 3.255, 7.81], [8.78, 9.844, 3.297], [8.616, 4.697, 9.623], [7.528, 1.845, 9.668], [4.32, 1.618, 9.814], [9.198, 5.072, 6.804], [1.213, 1.266, 2.769], [6.478, 2.152, 2.751], [9.851, 0.296, 10.391], [4.699, 8.845, 4.057], [6.446, 9.144, 1.46], [4.726, 8.043, 8.872], [3.652, 2.762, 1.35], [0.153, 4.7, 8.432], [7.011, 4.002, 5.104], [2.613, 2.0, 5.235]], "Zr": [[9.525, 2.605, 1.318], [9.203, 6.296, 2.535], [10.841, 8.64, 1.022], [3.773, 5.233, 4.808], [6.912, 9.448, 6.799]]}}, "run_times": ["melt and quench on the learned potential PET-MAD-S 1.6, 6 runs (98 to 103 atoms): 6,642 to 7,343 s each on 4 vCPUs (AMD EPYC).", "r²SCAN+rVV10 relaxation in VASP, 6 runs (98 to 103 atoms): 316 to 605 s each on 16 vCPUs (AMD EPYC, Intel Xeon).", "r²SCAN response to a field in VASP, 4 runs (98 to 103 atoms): 1,119 to 1,695 s each on 16 vCPUs (AMD EPYC, Intel Xeon).", "r²SCAN response to a field in VASP (again, by damped steps, as the Born charges had missed their sum rule), 4 runs (98 to 103 atoms): 1,140 to 2,382 s each on 16 vCPUs (AMD EPYC, Intel Xeon).", "r²SCAN+rVV10 force constants in VASP, 4 runs (98 to 103 atoms): 420 to 606 s each on 16 vCPUs (AMD EPYC, Intel Xeon).", "r²SCAN+rVV10 elastic constants in VASP, 6 runs (98 to 103 atoms): 708 to 4,322 s each on 16 vCPUs (AMD EPYC, Intel Xeon).", "HSE06 levels in VASP, 4 runs (98 to 103 atoms): 169 to 243 s each on 16 vCPUs (AMD EPYC).", "r²SCAN optical spectrum in VASP, 4 runs (98 to 103 atoms): 540 to 913 s each on 16 vCPUs (AMD EPYC, Intel Xeon)."]}